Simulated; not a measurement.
{"material": "amorphous Si₇₂Y₁₈Al₁₀ oxide", "nominal_atomic_percent": {"Al": 3.5, "O": 65.03, "Si": 25.17, "Y": 6.29}, "how_its_cells_were_made": "The learned potential PET-MAD-S 1.6 cooled 6 melts of about 101 atoms (starting temperature 4000 to 4300 K) at 88 to 95 K/ps, with its pressure corrected to DFT's, to 45% of their starting temperature, and then to 300 K in a few ps. VASP, in r²SCAN+rVV10 without spin, then relaxed each glass's atoms and volume at 0 K. Springs kept the hot anions from pairing. So fast a quench leaves more disorder than a real glass has, and the composition may really crystallise or unmix.", "cell": "Number 5 of 6. One cell's values scatter about the glass's.", "atoms_in_the_cell": {"Al": 4, "O": 67, "Si": 26, "Y": 6}, "structure": {"method": "A learned potential's quench, last relaxed in r²SCAN+rVV10 by our DFT code.", "cubic_cell_side_angstrom": 11.48, "positions_angstrom": {"Al": [[9.24, 10.51, 1.65], [2.27, 8.57, 2.86], [6.39, 6.22, 0.32], [4.86, 8.64, 4.18]], "O": [[6.58, 7.46, 1.47], [0.77, 6.93, 8.35], [6.09, 4.76, 1.17], [10.21, 11.14, 0.37], [3.61, 4.05, 1.45], [9.64, 4.92, 4.21], [5.51, 9.52, 2.78], [0.73, 9.44, 11.37], [4.99, 3.11, 10.92], [5.86, 7.6, 5.12], [10.76, 6.44, 1.71], [2.59, 10.14, 2.4], [8.74, 7.13, 3.17], [1.36, 3.85, 2.36], [8.1, 6.34, 5.76], [7.6, 10.04, 1.32], [10.2, 3.6, 7.45], [8.53, 9.09, 5.06], [2.86, 0.52, 5.74], [7.66, 8.39, 9.77], [5.2, 9.22, 0.26], [0.86, 2.11, 5.55], [0.76, 6.87, 10.89], [0.77, 5.49, 4.12], [1.05, 0.5, 10.75], [9.9, 7.07, 9.53], [7.5, 1.53, 3.46], [9.66, 0.93, 7.8], [9.01, 7.8, 0.42], [1.05, 4.56, 7.33], [10.53, 7.16, 5.26], [9.47, 11.42, 3.21], [7.67, 5.94, 10.63], [9.36, 1.92, 5.27], [4.86, 3.18, 7.09], [7.95, 11.47, 6.04], [9.95, 10.02, 6.93], [5.09, 6.72, 10.6], [1.62, 3.01, 11.39], [5.31, 0.61, 6.54], [4.92, 0.77, 3.97], [3.27, 5.86, 8.05], [3.67, 4.54, 4.89], [1.72, 6.83, 6.05], [0.62, 2.47, 9.02], [4.7, 0.46, 11.28], [3.55, 7.58, 3.61], [2.78, 1.56, 1.84], [5.89, 3.17, 4.63], [10.85, 10.56, 9.36], [7.35, 2.24, 7.14], [5.8, 5.24, 6.37], [2.04, 7.54, 1.46], [5.53, 2.33, 2.03], [9.97, 2.55, 2.88], [0.53, 11.08, 4.75], [7.26, 9.5, 7.45], [0.91, 8.23, 3.96], [10.15, 9.08, 2.26], [0.68, 0.07, 7.28], [11.23, 4.84, 9.64], [3.1, 1.8, 9.59], [4.41, 9.94, 5.22], [5.16, 8.88, 9.11], [5.63, 1.56, 8.99], [2.97, 8.36, 10.57], [6.45, 7.06, 7.77]], "Si": [[5.98, 1.97, 3.56], [9.67, 7.58, 1.88], [5.11, 3.54, 1.01], [6.34, 9.05, 1.48], [0.63, 6.92, 4.86], [10.72, 11.15, 7.87], [6.58, 6.67, 6.13], [9.11, 1.46, 3.65], [4.58, 1.61, 10.23], [2.28, 2.97, 1.39], [1.78, 6.04, 7.45], [1.63, 8.1, 0.0], [1.59, 1.9, 10.18], [11.38, 6.45, 9.62], [4.33, 0.03, 5.38], [6.64, 8.53, 8.55], [8.37, 9.94, 6.36], [4.57, 8.33, 10.55], [11.46, 3.81, 8.4], [4.95, 4.02, 5.65], [5.79, 1.84, 7.43], [11.43, 10.78, 10.87], [8.61, 1.34, 6.63], [8.6, 7.25, 10.45], [9.19, 6.43, 4.56], [1.23, 0.58, 5.78]], "Y": [[4.1, 11.36, 1.8], [5.12, 5.33, 8.68], [10.58, 9.65, 4.39], [11.02, 3.65, 5.49], [2.83, 5.48, 3.17], [10.8, 4.45, 2.33]]}}, "density": {"method": "The volume that VASP's r²SCAN+rVV10 gave after the learned potential's quench.", "known_error": "It was 4% from the measured density (root mean square) in 45 oxide glasses and dense films.", "g_per_cm3": 2.68}, "thermal_conductivity": {"method": "Calculated by the harmonic theory of Allen and Feldman, in r²SCAN+rVV10 without spin, by our plane-wave PAW DFT code. That relaxed the cell's atoms again at its volume, to 0.003 eV/Å, and found its force constants by perturbation theory, at 500 eV and Γ. They were interpolated to 4×4×4 wavevectors, with the long-ranged forces of the Born charges. A mode's diffusivity sums its couplings to the others by the heat flux, and we gave that sum's delta function a Gaussian's standard deviation of 1.4 meV, which is four spacings of the lower half of the modes. The modes have Bose–Einstein statistics, and the structure is frozen at every temperature. Anharmonicity, the long free paths of sound waves, any electrons' heat and a film's interfaces are left out.", "known_error": "It usually reads low, and it failed its check on films. For about 55 bulk oxide glasses at room temperature, it gave a median 0.8 of the measured value, and 0.65 to 1.1 for eight in ten. About a quarter of those were measured as diffusivities, which we multiplied by our own heat capacities. For 19 oxide and nitride films the median was 0.8 too, but that range was 0.5 to 1.6, and it predicted the changes between one laboratory's films no better than assuming none. In–Zn and In–Ga–Zn oxides read 0.45 to 0.75, and no oxide of Hf or Zr could be checked. Other temperatures are nearly unchecked, and the cold values can be much lower still, as Si₃N₄'s was at 100 K.", "cautions": ["Some of these results are doubtful; see the notes after them."], "at_300_k_w_per_m_k": 0.819, "along_x_y_and_z_at_300_k_w_per_m_k": [0.895, 0.733, 0.83], "by_temperature_w_per_m_k": {"100 K": 0.432, "150 K": 0.583, "200 K": 0.687, "250 K": 0.763, "300 K": 0.819, "400 K": 0.897, "500 K": 0.947, "600 K": 0.979}, "notes_on_the_results": {"cautions": ["In this cell, some interpolated modes away from Γ are imaginary, and are left out."]}}, "dielectric_response": {"method": "Perturbation theory in r²SCAN+rVV10 by our DFT code, on a shifted 2×2×2 mesh, with the ions' part from the harmonic modes at Γ. One soft mode can dominate that part in a cell.", "known_error": "These weren't themselves checked against measurements. In 356 oxide cells both constants were a median 2% above those of a method in VASP, whose static constant erred by about 25% against measured oxides. That one was 1.6 to 1.8 times too high for five of nine films with much La or Zr, and only 0.4 to 0.6 of the four highest measured constants, those of Nb₂O₅, SrTa₂O₆, LaLuO₃ and a bismuth borate.", "electronic_dielectric_constant": 2.4, "static_dielectric_constant": 5.98, "mean_born_charges_e": {"Al": 2.67, "O": -1.72, "Si": 3.24, "Y": 3.44}}, "run_times": ["r²SCAN+rVV10 relaxation, perturbation theory with a field and Allen–Feldman sums in our DFT code (103 atoms): 494 s on 16 vCPUs (AMD EPYC)."]}